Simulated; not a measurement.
{"formula": "CaNi5Si3", "space_group": "Cmcm", "property": "relaxed structure and formation energy", "method": {"name": "r²SCAN", "program": "dft", "known_error": "On alloys and other crystals with few anions or none in our tests, it missed measured formation enthalpies by 0.05 eV per atom and volumes by 1.5% on average. Its competing phases and elements may have used any of our builds. Put on one zero, their energies agreed within 0.13 meV per atom in nine of ten, but about one magnetic run in fifty ended in another state."}, "notes": ["A learned potential took the relaxation's first steps, and DFT finished it. No distortion of lower symmetry was looked for, except any that an order of spins or orbitals brings, so the crystal may be unstable against one.", "The hull is built from a list of measured and predicted phases of these elements, in the same method. Most of those were relaxed by a learned potential and then loosely by DFT, which in a few left the potential's cell as it was.", "In our tests the cohesive energies of 22 transition metals missed by 0.4 eV per atom on average, and a compound carries its elements' errors in proportion.", "The states at the Fermi level are averaged over about 0.1 eV.", "A label such as Ni1 counts that element's sites, in the structure's order.", "The formation energy is relative to fcc Ca, ferromagnetic fcc Ni and diamond Si.", "Our list of phases has no other structure of this formula, so none was compared."], "values": {"formation_energy_eV_per_atom": -0.601, "energy_above_hull_meV_per_atom": 0, "cohesive_energy_eV_per_atom": 4.97, "band_gap_eV": 0.0, "states_at_fermi_level_per_eV_per_atom": 0.43, "unenhanced_sommerfeld_coefficient_mJ_per_K2_per_mol_of_atoms": 1.01, "density_g_per_cm3": 5.67, "volume_Å3_per_atom": 13.59, "magnetic_order": "none", "dimensions_of_bonding": 3, "is_polar": false, "nearest_neighbours_Å": {"Ni–Si": 2.2, "Ca–Si": 3.08}, "neighbours": {"Ca": "7 Si (4 at 3.08, 1 at 3.17 and 2 at 3.23 Å), 14 Ni at 3.25 to 3.64 Å and 2 Ca at 3.65 Å", "Ni1": "4 Si at 2.32 Å, 6 Ni (2 at 2.40 and 4 at 2.54 Å) and 2 Ca at 3.45 Å [2 more Si at 3.14 Å]", "Ni2": "4 Si (1 at 2.20, 1 at 2.36 and 2 at 2.37 Å), 5 Ni (1 at 2.40, 2 at 2.64 and 2 at 2.68 Å) and 2 Ca at 3.25 Å", "Ni3": "4 Si (1 at 2.25, 2 at 2.29 and 1 at 2.31 Å), 5 Ni (1 at 2.43, 2 at 2.54 and 2 at 2.64 Å) and 3 Ca (2 at 3.34 and 1 at 3.53 Å)", "Si1": "6 Ni (4 at 2.29 and 2 at 2.36 Å) and 3 Ca (1 at 3.17 and 2 at 3.23 Å) [2 more Ni at 3.14 Å]", "Si2": "7 Ni at 2.20 to 2.37 Å, 1 Si at 2.88 Å and 2 Ca at 3.08 Å"}, "lowest_mixture_of_other_formulas": [{"formula": "CaNi3Si2", "space_group": "Imma", "share_of_atoms": 0.667, "formation_energy_eV_per_atom": -0.614, "structure_is_from": "our own calculations"}, {"formula": "Ni2Si", "space_group": "Pnma", "share_of_atoms": 0.333, "formation_energy_eV_per_atom": -0.529, "structure_is_from": "the Materials Project"}], "energy_above_that_mixture_meV_per_atom": -16}, "structure": {"cell": {"a": 3.652, "b": 11.654, "c": 11.496}, "sites": [["Ca", "4c", 0, 0.1637, 0.25], ["Ni", "4a", 0, 0, 0], ["Ni", "8f", 0, 0.1957, 0.565], ["Ni", "8f", 0, 0.4477, 0.1444], ["Si", "4c", 0, 0.892, 0.25], ["Si", "8f", 0, 0.3829, 0.5396]], "relaxed_in": "r²SCAN", "before_relaxation": {"source": "a calculated one from the Alexandria database", "space_group": "Cmcm", "cell": {"a": 3.681, "b": 11.777, "c": 11.592}, "sites": [["Ca", "4c", 0, 0.1636, 0.25], ["Ni", "4a", 0, 0, 0], ["Ni", "8f", 0, 0.1959, 0.5658], ["Ni", "8f", 0, 0.4478, 0.1443], ["Si", "4c", 0, 0.8921, 0.25], ["Si", "8f", 0, 0.3826, 0.5402]]}}, "notes_on_the_results": {"notes": ["The relaxed crystal is itself among the listed phases, one from Alexandria.", "No lower state came from starting with parallel spins."]}, "run_times": {"relaxation_and_ground_state": ["The learned potential PET-OMat, first guess at the structure, which DFT may not use (18 atoms): 7 s on 4 vCPUs (AMD EPYC).", "r²SCAN single point, 5 runs (18 atoms): from 16 s (180 k-points, light settings) to 46 s (180 k-points, spin-polarised, light settings) on 4 vCPUs (Intel Xeon), summing to 2.7 min.", "r²SCAN relaxation (18 atoms, 180 k-points, 6 steps): 19 s on 16 vCPUs (Intel Xeon).", "r²SCAN single point with band energies (18 atoms, 192 k-points, bands at 181 k-points): 28 s on 16 vCPUs (AMD EPYC).", "Together these used 24 vCPU-minutes."]}}